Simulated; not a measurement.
{"formula": "SrBe2F6", "space_group": "C2/c", "property": "effective masses", "method": {"name": "r²SCAN without spin–orbit coupling or phonons, as the bare bands' conductivity masses, averaged over each edge's carriers at 300 K", "program": "The DFT code and BoltzTraP2 26.3.1", "known_error": "We have no test on bands as narrow as its holes', whose masses depend strongly on the functional, and whose real carriers often hop as small polarons, while in our tests the electrons' masses of 12 semiconductors were 8% off HSE06's."}, "notes": ["A carrier's mass is the harmonic mean over directions.", "The distance to the next band is the least at one k-point, among the states within 0.1 eV of the edge.", "Coordinates of k are in the reciprocal axes of the conventional cell.", "The remaining notes are on the crystal's structure and ground state.", "The gap of a halide in r²SCAN is typically 25 to 35% too narrow, by our tests."], "caution": "The crystal's structure or ground state is in some doubt; see the notes after the results.", "values": {"electron_mass_mₑ": 0.58, "electron_masses_by_direction_mₑ": {"at 20° from the normal to the ab plane": 0.52, "along b": 0.61, "at 5° from [10−1]": 0.62}, "electron_density_of_states_mass_mₑ": 0.58, "effective_density_of_conduction_states_at_300_K_per_cm3": 1.1e+19, "conduction_bottom_at": "Γ", "distance_to_the_next_conduction_band_eV": 1.6, "hole_mass_mₑ": 6.0, "hole_masses_by_direction_mₑ": {"along c": 2.2, "normal to the bc plane": 44, "along b": 45}, "hole_density_of_states_mass_mₑ": 10, "effective_density_of_valence_states_at_300_K_per_cm3": 8.4e+20, "valence_top_at": "zone-boundary point k = (0, 1, 0)", "distance_to_the_next_valence_band_eV": 0.0}, "structure": {"cell": {"a": 11.274, "b": 9.219, "c": 4.852, "beta": 125.36}, "sites": [["Sr", "4e", 0, 0.1854, 0.25], ["Be", "8f", 0.1974, 0.4326, 0.0198], ["F", "8f", 0.139, 0.0431, 0.7749], ["F", "8f", 0.1329, 0.4386, 0.628], ["F", "8f", 0.1582, 0.2947, 0.1161]], "relaxed_in": "r²SCAN", "starting_structure": "a calculated one from the Alexandria database"}, "ground_state": {"method": "r²SCAN", "program": "dft", "energy_above_hull_meV_per_atom": 55, "magnetic_order": "none"}, "notes_on_the_results": {"notes": ["The remaining notes are on the crystal's structure and ground state.", "The crystal's relaxation moved far from the starting structure."]}, "run_times": {"this_property": ["r²SCAN single point with band energies, 5 runs (18 atoms, 48 k-points): from 10 s (bands at 84 k-points) to 25 s (bands at 320 k-points) on 16 vCPUs (Intel Xeon), summing to 81 s.", "r²SCAN single point with band energies (18 atoms, 48 k-points, bands at 1 k-point): 11 s on 4 vCPUs (Intel Xeon).", "BoltzTraP2, band interpolation and Boltzmann transport (18 atoms, 4 bands, 443 irreducible k-points): 6 s on 4 vCPUs (AMD EPYC).", "Together these used 23 vCPU-minutes."]}}